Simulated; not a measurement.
{"formula": "CeZn2Ga2", "space_group": "I4/mmm", "property": "optical response and colour of a metal", "method": {"name": "r²SCAN", "program": "dft", "known_error": "In our tests on 21 metals, its reflectance near 633 nm missed the measured one by 4 percentage points in the median, but by 19 to 28 in copper, TiN and AuAl₂, and in an earlier test by 38 in VN."}, "notes": ["The spectrum is that of independent particles, without local fields or spin–orbit coupling. The free electrons' damping isn't calculated, but taken as 0.1 eV. The transitions between bands are smeared by 0.1 eV, and their lifetimes, which would smooth peaks and dips, are left out.", "A reflectance is a flat surface's at normal incidence, and the colour is that of its mirror reflection in daylight. They and ε are means over polarisations. The film is free-standing and has that mean ε, and the sunlight is AM1.5G. The sphere is far smaller than the wavelength, and a value for a range is a mean over photon energy. The dip is the lowest clear local minimum from 390 to 750 nm, and its place is only rough.", "These are the figures of the magnetic order that is given, and can change much with that order. The plasma energy and colour can be far off if the moments are false. Correlation, which makes the electrons of a narrow f band heavier, is left out, so the real plasma energies are probably lower. r²SCAN misplaces the f levels of Ce, so the transitions from or to them are unreliable.", "The lowest plasmon is taken as the first energy at which ε₁ rises through zero with an ε₂ under 2, or under 5 if that zero is sharp. The strongest peak of energy loss can lie far higher. Over 8 eV ε₁ often grazes zero, so the plasmon can be many eV wide, and another zero could have counted. Its energy hasn't been tested against measurement.", "The remaining notes are on the crystal's structure and ground state.", "r²SCAN leaves the 4f electron of trivalent Ce at the Fermi level, which can make an insulator a metal. A partly filled 4f shell has several states in r²SCAN, and a calculation can end in one that is up to 0.1 eV per atom above the lowest.", "r²SCAN can give a metal moments that are too large, or that the real one lacks, and can choose the wrong order."], "values": {"unscreened_plasma_energy_of_free_electrons_eV": 4.54, "least_unscreened_plasma_energy_over_polarisations_eV": 3.96, "polarisation_of_plasmon_and_onset": "across c", "lowest_plasmon_eV": 13.52, "interband_onset_eV": null, "reflectance_percent": {"450 nm": 56, "550 nm": 57, "633 nm": 57, "650 nm": 56}, "permittivity_at_633_nm": {"ε1": 0.64, "ε2": 26}, "dip_in_reflectance": {"wavelength_nm": 690, "reflectance_percent": 55}, "interband_ε2": {"0.5 eV": 36, "0.75 eV": 46, "1 eV": 38, "1.25 eV": 28, "1.5 eV": 26, "2 eV": 25, "3 eV": 18, "5 eV": 8.0}, "colour_CIELAB": {"L*": 80, "a*": -1, "b*": 0, "C*": 1}, "sunlight_absorbed_by_an_opaque_piece_percent": 39, "daylight_through_a_10_nm_film_percent": 18, "width_of_hyperbolic_range_eV": 0.0, "absorption_of_a_small_sphere_in_water_um2_per_um3": {"400 to 700 nm": 12, "700 to 1350 nm": 5.1}, "mean_interband_ε2_from_800_to_2500_nm": 35}, "structure": {"cell": {"a": 4.27, "c": 10.423}, "sites": [["Ce", "2a", 0, 0, 0], ["Zn", "4e", 0, 0, 0.3841], ["Ga", "4d", 0, 0.5, 0.25]], "relaxed_in": "r²SCAN", "starting_structure": "a calculated one from the Open Quantum Materials Database"}, "ground_state": {"method": "r²SCAN", "program": "dft", "energy_above_hull_meV_per_atom": 43, "magnetic_order": "antiferromagnetic"}, "notes_on_the_results": {"notes": ["The free electrons' plasma energy is 4.54 eV (4.8 across c and 4.0 along c). The plasmon is given for light polarised across c, where the crystal conducts best. That polarisation's ε₁ first rises through zero at 1.72 eV, but with an ε₂ of 26 that is too damped to count as a plasmon. The lowest zero that is sharp, or has little loss, is the plasmon at 13.52 eV.", "For light polarised across c, the ε₂ of the transitions between bands is already over 1 at 0.3 eV, the lowest energy that is looked at, so no onset is given. A clear window, in which it stays under 1 just above the plasmon, is looked for only where the plasmon lies under 5 eV.", "At 633 nm, by axis, ε is −0.55 + 29i across c and 3.0 + 19i along c. Depending on the polarisation, it reflects 60% across c and 50% along c, a contrast of 10 points.", "The absorption of a small sphere of it in water has no strong, clear peak between 0.5 and 5 eV, but rises to 65 μm² per μm³ by 5 eV. The sphere's plasmon needs ε₁ near −3.5 and a small ε₂.", "From 1.94 eV to 3.00 eV, ε₁ is negative for one polarisation and positive for another, and that is the widest of several such stretches. But to count as hyperbolic it has to be larger in size than ε₂ in both, and no such range is 0.05 eV wide. Within that stretch it comes nearest at 2.34 eV, where ε is −4.8 + 25i across c and 3.7 + 19i along c.", "The remaining notes are on the crystal's structure and ground state.", "The crystal lies 43 meV per atom above another structure of this formula, one built by analogy with a form of SmZn₂Ga₂, in space group I4/mmm too but with its atoms arranged differently."]}, "run_times": {"this_property": ["r²SCAN single point with independent-particle optics (10 atoms, 512 k-points, 80 empty bands, k·p interpolation between the k-points, spin-polarised): 20 min on 16 vCPUs (Intel Xeon)."]}}